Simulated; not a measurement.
{"formula": "Li2AmBr6", "space_group": "P-31m", "property": "a calculation that gave no result", "of": {"calculation": "an absorption spectrum", "settings": {"gap": "HSE06", "wavelength": 589, "thickness": 500}}, "method": {"name": "an absorption spectrum, for the crystal as relaxed in r²SCAN+rVV10", "program": "dft"}, "notes": ["The remaining notes are on the crystal's structure and ground state.", "Nearly all the compounds of Am from which the hull is built are copies of like elements' compounds, so a missing competing phase is likelier than usual.", "A partly filled 5f shell has several states in r²SCAN, and a calculation can end in one that is up to 0.1 eV per atom above the lowest, with another gap and another ranking of the magnetic orders. In our tests against measurement, r²SCAN bound trivalent americium too weakly, by about 0.8 eV for each Am atom, and tetravalent by 0.4. So it can make americium divalent where it really isn't.", "r²SCAN+rVV10 can choose the wrong magnetic order, or give one to a crystal that really has none."], "caution": "The crystal's structure or ground state is in some doubt; see the notes after the results.", "structure": {"cell": {"a": 6.853, "c": 6.185}, "sites": [["Li", "2c", "1/3", "2/3", 0], ["Am", "1a", 0, 0, 0], ["Br", "6k", 0.3379, 0, 0.2454]], "relaxed_in": "r²SCAN+rVV10", "starting_structure": "a calculated one, made by putting other elements into a structure from the Materials Project or the Crystallography Open Database, with its cell estimated from like compounds, by learned potentials and a fit to DFT's volumes"}, "ground_state": {"method": "r²SCAN+rVV10", "program": "dft", "energy_above_hull_meV_per_atom": 44, "magnetic_order": "antiferromagnetic"}, "notes_on_the_results": {"notes": ["The electrons settled in another state when the spectrum was calculated.", "The remaining notes are on the crystal's structure and ground state.", "The ground state's moments on americium are the spins alone, without the orbital moments that spin–orbit coupling brings. The real moments on americium, and their order, may be quite different, or they may vanish.", "In its magnetic order, a distortion strains the crystal by up to 1.8% and shifts atoms by up to 0.03 Å, which is averaged out in the structure that is given.", "In r²SCAN+rVV10, a gap as narrow as this crystal's is often half the real one, or less."]}, "run_times": {"this_calculation": ["r²SCAN+rVV10 single point with independent-particle optics (18 atoms, 72 k-points, 1 k-point for the optics, 48 empty bands, spin-polarised): 48 s on 16 vCPUs (AMD EPYC)."]}}